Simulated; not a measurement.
{"formula": "CaAl2Sb2O7", "space_group": "R32", "property": "effective masses", "method": {"name": "r²SCAN without spin–orbit coupling or phonons, as the bare bands' conductivity masses, averaged over each edge's carriers at 300 K", "program": "The DFT code and BoltzTraP2 26.3.1", "known_error": "In our tests against HSE06 with spin–orbit coupling, r²SCAN's mean masses were 8% off for the electrons of 12 semiconductors and 13% off for the holes of nine, which were mostly too light."}, "notes": ["A carrier's mass is the harmonic mean over directions.", "The distance to the next band is the least at one k-point, among the states within 0.1 eV of the edge.", "Values are capped at 50 mₑ. A heavier mass is only rough, and the interpolation's noise can make it far too light.", "Coordinates of k are in the reciprocal axes of the conventional cell.", "The remaining notes are on the crystal's structure and ground state.", "The gap in r²SCAN is typically 20 to 30% too narrow, by our tests."], "values": {"electron_mass_mₑ": 0.88, "electron_masses_by_direction_mₑ": {"in the ab plane": 0.59, "along c": "over 50"}, "electron_density_of_states_mass_mₑ": 3.5, "effective_density_of_conduction_states_at_300_K_per_cm3": 1.6e+20, "conduction_bottom_at": "near k = (0.34, 0.34, 0)", "distance_to_the_next_conduction_band_eV": 1.35, "hole_mass_mₑ": 2.4, "hole_masses_by_direction_mₑ": {"in the ab plane": 4.5, "along c": 1.2}, "hole_density_of_states_mass_mₑ": 2.5, "effective_density_of_valence_states_at_300_K_per_cm3": 9.9e+19, "valence_top_at": "Γ", "distance_to_the_next_valence_band_eV": 0.69}, "structure": {"cell": {"a": 5.271, "c": 22.7}, "sites": [["Ca", "3a", 0, 0, 0], ["Al", "6c", 0, 0, 0.4239], ["Sb", "6c", 0, 0, 0.2221], ["O", "3b", 0, 0, 0.5], ["O", "18f", -0.0004, 0.6311, 0.0654]], "relaxed_in": "r²SCAN", "starting_structure": "a calculated one, made by putting other elements into a structure from the Materials Project or the Crystallography Open Database and relaxing it with the learned potential PET-OMat"}, "ground_state": {"method": "r²SCAN", "program": "dft", "energy_above_hull_meV_per_atom": 54, "magnetic_order": "none"}, "notes_on_the_results": {"notes": ["Electrons, whose edge lies at a point near k = (0.34, 0.34, 0): 0.59 mₑ in the ab plane and 82 along c, with a harmonic mean of 0.88. Their density-of-states mass, with all bands and valleys, is 3.50 mₑ. At the edge's own wavevector, the next band lies 1.64 eV higher. Among the states within 0.1 eV of the edge, that vertical distance falls to about 1.35 eV."]}, "run_times": {"this_property": ["r²SCAN single point with band energies, 2 runs (12 atoms, 49 k-points): 6 s (bands at 1 k-point) and 10 s (bands at 40 k-points) on 4 vCPUs (AMD EPYC).", "r²SCAN single point with band energies, 4 runs (12 atoms, 49 k-points): from 15 s (bands at 225 k-points) to 23 s (bands at 320 k-points) on 16 vCPUs (AMD EPYC), summing to 74 s.", "BoltzTraP2, band interpolation and Boltzmann transport (12 atoms, 3 bands, 467 irreducible k-points): 5 s on 4 vCPUs (AMD EPYC).", "Together these used 21 vCPU-minutes."]}}